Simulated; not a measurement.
{"formula": "Ca2Hf3O8", "space_group": "C2/m", "property": "surface energy and band edges", "of": {"face": "(3 1 -1)", "termination": "O, with O at 0.09 Å and HfO at 0.47 Å beneath it as cut"}, "method": {"name": "r²SCAN on a slab, with HSE06 for the band edges that are marked so", "program": "dft", "known_error": "In our tests on ten faces, ionisation energies were on average 0.4 eV off in HSE06 and 0.8 in r²SCAN, and up to 1.1 and 1.7 too low (MgO), and seven faces' affinities 0.3 and 0.4 eV off on average, and up to 0.9 and 1.2; the surface energy is untested."}, "notes": ["The band edges are the crystal's own, and leave out the face's states in the gap.", "The cut breaks 6.8 Ca–O (2.34 to 2.47 Å) and 6.8 Hf–O (2.08 to 2.19 Å) bonds per nm², for the two new faces together.", "The slab is bare and stoichiometric. A learned potential (PET-OMat) chose its cut and starting positions, from which r²SCAN relaxed it, with its middle held. A reconstruction may have been missed.", "The values leave out spin–orbit coupling.", "The remaining notes are on the crystal's structure and ground state.", "The gap in r²SCAN is typically 20 to 30% too narrow, by our tests."], "caution": "The crystal's structure or ground state is in some doubt; see the notes after the results.", "values": {"surface_energy_J_per_m2": 0.98, "ionisation_energy_eV": 6.85, "electron_affinity_eV": 2.12, "ionisation_energy_hse06_eV": 7.57, "electron_affinity_hse06_eV": 1.75, "gap_at_face_eV": 4.3, "filled_surface_states_above_valence_top_eV": 0.42, "tensile_surface_stress_averaged_over_directions_N_per_m": 0.9, "outer_atoms_move_out_from_slab_middle_A": {"O": -0.01}}, "structure": {"cell": {"a": 11.298, "b": 6.449, "c": 5.379, "beta": 110.98}, "sites": [["Ca", "4i", 0.2796, 0, 0.8479], ["Hf", "2a", 0, 0, 0], ["Hf", "4h", 0, 0.2639, 0.5], ["O", "4i", 0.1012, 0, 0.4127], ["O", "4i", 0.396, 0, 0.5654], ["O", "8j", 0.1099, 0.2192, 0.8969]], "relaxed_in": "r²SCAN", "starting_structure": "a calculated one, made by putting other elements into a structure from the Materials Project or the Crystallography Open Database and relaxing it with the learned potential PET-OMat", "slab": {"atoms": 78, "thickness_A": 18.6, "surface_cell": {"a": 7.04, "b": 8.4, "gamma": 87.3}}}, "ground_state": {"method": "r²SCAN", "program": "dft", "energy_above_hull_meV_per_atom": 62, "magnetic_order": "none"}, "notes_on_the_results": {"notes": ["The remaining notes are on the crystal's structure and ground state.", "Learned potentials relaxed some other structures of this formula and put them higher, and DFT didn't calculate them, so one may still be lower."]}, "run_times": {"this_property": ["The learned potential PET-OMat, first guess at the structure, which DFT may not use (13 atoms): 9 s on 4 vCPUs (AMD EPYC).", "The learned potential PET-OMat, screening and relaxations of candidate slabs, 3 runs (at most 128 atoms): from 73 s (1 face) to 6.1 min (15 faces) on 16 vCPUs (AMD EPYC), summing to 9.1 min.", "r²SCAN relaxation in a fixed cell, 2 runs (cell with vacuum, 5 steps): 25 s (26 atoms, 9 k-points) and 62 s (52 atoms, 6 k-points) on 4 vCPUs (Intel Xeon 6975P-C).", "r²SCAN single point, 3 runs: from 8 s (13 atoms, 72 k-points) to 46 s (26 atoms, 16 k-points, cell with vacuum) on 4 vCPUs, summing to 65 s.", "r²SCAN single point (52 atoms, 9 k-points, cell with vacuum): 21 s on 16 vCPUs (AMD EPYC).", "r²SCAN relaxation in a fixed cell, 4 runs (cell with vacuum): from 13 s (26 atoms, 9 k-points, 5 steps) to 41 s (78 atoms, 6 k-points, 5 steps) on 16 vCPUs (AMD EPYC), summing to 90 s.", "r²SCAN single point, 5 runs (cell with vacuum): from 14 s (26 atoms, 16 k-points) to 36 s (78 atoms, 9 k-points) on 16 vCPUs (AMD EPYC), summing to 1.8 min.", "r²SCAN single point, 3 runs: from 17 s (13 atoms, 80 k-points) to 28 s (26 atoms, 6 k-points, cell with vacuum) on 4 vCPUs (AMD EPYC), summing to 63 s.", "r²SCAN single point with band energies, 3 runs (cell with vacuum): from 42 s (39 atoms, 16 k-points, bands at 22 k-points) to 97 s (78 atoms, 9 k-points, bands at 20 k-points) on 16 vCPUs (AMD EPYC), summing to 3.2 min.", "r²SCAN single point with band energies, 2 runs (13 atoms, bands at 1 k-point): 7 s (30 k-points) and 7 s (48 k-points) on 4 vCPUs (AMD EPYC).", "HSE06 single point with band energies (13 atoms, 30 k-points, bands at 5 k-points): 12 s on 16 vCPUs (AMD EPYC).", "HSE06 single point, 3 runs (cell with vacuum): from 26 s (26 atoms, 6 k-points) to 97 s (52 atoms, 4 k-points) on 16 vCPUs (AMD EPYC), summing to 2.6 min.", "Together these used 5.3 vCPU-hours.", "These runs were for 3 cuts of its faces together."]}}